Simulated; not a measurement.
{"formula": "AgCrP2O7", "space_group": "P2_1/c", "property": "magnetic ground state among collinear orders", "method": {"name": "r²SCAN+U (U = 1 eV on Cr)", "program": "dft", "known_error": "On oxides and halides with a U in our tests, it told rightly whether a magnet has a net moment or is an antiferromagnet in 158 of 184, missed measured ordered moments by 0.3 μB on average, and gave an order to 10 of 11 that really have none. Its competing phases and elements may have used any of our builds. Put on one zero, their energies agreed within 0.13 meV per atom in nine of ten, but about one magnetic run in fifty ended in another state."}, "notes": ["The moments are spins alone, and a site's is that within a sphere whose radius is about 0.4 of its atom's shortest bond.", "In our tests on oxides, the gap in r²SCAN with a U missed measured ones by 0.5 eV on average, and was about as often too wide as too narrow."], "caution": "Some of these results are doubtful; see the notes after them.", "values": {"magnetic_order": "antiferromagnetic", "kind_of_order_is_decided_in_this_method": true, "net_moment_μB_per_formula_unit": 0.0, "site_moments_μB": {"Cr": [2.42, -2.42]}, "list_of_orders": [{"order": "the ground state's order (spins opposed in none of the Cr–Cr pairs at 4.75 Å, none at 4.85 Å and all at 5.31 Å)", "energy_meV_per_magnetic_atom": -1.1}, {"order": "spins opposed in all of the Cr–Cr pairs at 4.75 Å, none at 4.85 Å and none at 5.31 Å", "energy_meV_per_magnetic_atom": -1.1}, {"order": "spins opposed in all of the Cr–Cr pairs at 4.75 Å, none at 4.85 Å and half at 5.31 Å", "energy_meV_per_magnetic_atom": -0.8}, {"order": "spins opposed in none of the Cr–Cr pairs at 4.75 Å, none at 4.85 Å and half at 5.31 Å", "energy_meV_per_magnetic_atom": -0.6}, {"order": "parallel spins", "energy_meV_per_magnetic_atom": 0}]}, "structure": {"cell": {"a": 7.323, "b": 7.949, "c": 9.504, "beta": 111.84}, "sites": [["Ag", "4e", 0.2007, 0.0282, 0.1847], ["Cr", "4e", 0.2402, 0.0057, 0.7506], ["P", "4e", 0.1749, 0.7067, 0.9533], ["P", "4e", 0.4233, 0.2468, 0.0443], ["O", "4e", 0.0348, 0.584, 0.8445], ["O", "4e", 0.1443, 0.6099, 0.3989], ["O", "4e", 0.1846, 0.6967, 0.1153], ["O", "4e", 0.307, 0.2076, 0.8791], ["O", "4e", 0.3124, 0.1325, 0.6044], ["O", "4e", 0.383, 0.6518, 0.9467], ["O", "4e", 0.4918, 0.0884, 0.1422]], "relaxed_in": "r²SCAN+U (U = 1 eV on Cr)", "starting_structure": "a guess, made by putting other elements into another crystal's structure, and relaxing or resizing it with learned potentials"}, "ground_state": {"method": "r²SCAN+U", "program": "dft", "energy_above_hull_meV_per_atom": 0}, "notes_on_the_results": {"notes": ["By their coarse meshes of k-points, the list's energies can be several meV off.", "Spins are parallel out to 4.85 Å, and opposed in all of the Cr–Cr pairs at 5.31 Å and in all at 5.51 Å. The spins form alternating (010) layers, 4.0 Å apart.", "This is the lowest state found from 14 collinear starts. The list's distances and energies, per Cr, are from rougher runs with fewer k-points, on the structure relaxed from parallel spins. With the full k-points, and relaxed only where that promised a gain, this state lies 1.1 meV per Cr below parallel spins. Relaxing this order promised next to no gain, so its structure is the one to which the parallel start relaxed. The list leaves out further states, from −0.5 up."]}}